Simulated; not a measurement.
{"material": "amorphous La₀.₇Si₀.₃O₁.₆₅ on monolayer MoSe₂", "family": "amorphous insulators on monolayer channels", "design": {"channel": "MoSe2", "host": "La", "guest": "Si", "share": 0.3, "nitrogen": 0}, "what": "one cell of amorphous La₀.₇Si₀.₃O₁.₆₅", "formula": "La26O61Si11", "method": "Quenched from the melt with the learned potential PET-MAD, which also gave the vibrations, and relaxed with its cell in r²SCAN (our DFT code). The gap with vibrations is from one snapshot, so its difference from the gap at rest is noisy. A gap is at Γ. It passes over one filled level for every 20 anions, and up to as many empty ones that are spread over fewer than ten atoms. The optical permittivity is from r²SCAN in VASP.", "check_against_measurements": {"summary": "This method failed its check, against 20 barriers for holes by photoemission on MoS₂ and WS₂ of one or more layers. A change of insulator was 1.31 eV off (root mean square), where 0.5 was allowed and predicting no change gives 1.28. The values were 1.0 eV off, and the worst, one each of TiO₂ and ZnO, 2.5 eV. Three changes of channel on silica were 0.95 eV off, against 0.57. Six conduction edges by internal photoemission were from 0.4 eV too low to 1.4 eV too high. These figures are from before hydrogen was tethered to the anions in the melt. The channel's gap, which the barrier for electrons subtracts, is unchecked, as are the density, the permittivity and the bonds.", "properties": {}}, "caveats": ["By our own rule, a cell is partly crystallised if its cations' strongest Bragg peak is over half a perfect crystal's. Glassy ones have 0.15 to 0.4 of it, and some lie between.", "The hybrid's gaps of these glasses can miss those of real films by about 2 eV either way. Silica's is 9.9 eV against a measured 8.9 (Afanas'ev and Stesmans, 2000)."], "quench_ps": 14.7, "partly_crystallised": false, "density_g_cm3": 5.3, "optical_permittivity_zz": 3.61, "gap_ev": {"r2scan": 4.364, "hse06": 5.44, "dielectric_dependent_pbe0": 6.426, "dielectric_dependent_pbe0_with_vibrations": 5.836}, "cations": {"La": {"anions_around": 7.115, "median_bond_angstrom": 2.534}, "Si": {"anions_around": 4.0, "median_bond_angstrom": 1.631}}, "largest_force_left_ev_angstrom": 0.035, "structure_from_learned_potential": {"lattice_angstrom": [[11.534, 0.0, 0.0], [0.0, 11.534, 0.0], [0.0, 0.0, 11.534]], "sites_fractional": [["La", 0.6461, 0.68, 0.3893], ["La", 0.3081, 0.7887, 0.2208], ["La", 0.8021, 0.574, 0.1221], ["Si", 0.3139, 0.9107, 0.8933], ["Si", 0.969, 0.3307, 0.287], ["O", 0.2656, 0.9237, 0.5942], ["O", 0.6348, 0.9359, 0.0575], ["La", 0.8016, 0.0699, 0.8731], ["O", 0.0047, 0.5759, 0.0439], ["O", 0.8616, 0.8903, 0.5741], ["O", 0.4946, 0.7598, 0.0913], ["O", 0.281, 0.6235, 0.1155], ["O", 0.9104, 0.2519, 0.6691], ["La", 0.536, 0.0248, 0.3939], ["O", 0.1287, 0.6403, 0.379], ["O", 0.0801, 0.8348, 0.2025], ["O", 0.421, 0.2932, 0.7229], ["O", 0.9258, 0.2458, 0.9733], ["Si", 0.5477, 0.8742, 0.1523], ["O", 0.4919, 0.0936, 0.5769], ["Si", 0.3031, 0.3457, 0.0542], ["O", 0.4525, 0.6667, 0.306], ["La", 0.9514, 0.7597, 0.3988], ["O", 0.7428, 0.141, 0.0759], ["La", 0.2843, 0.236, 0.3168], ["O", 0.0764, 0.1091, 0.598], ["La", 0.0826, 0.9137, 0.689], ["La", 0.589, 0.4027, 0.8955], ["O", 0.4444, 0.964, 0.1857], ["O", 0.6543, 0.51, 0.2712], ["O", 0.4021, 0.4185, 0.9828], ["O", 0.6166, 0.57, 0.0038], ["O", 0.0914, 0.497, 0.5595], ["O", 0.7299, 0.0845, 0.3422], ["O", 0.9614, 0.9836, 0.3283], ["Si", 0.8265, 0.255, 0.0718], ["La", 0.8019, 0.9661, 0.1908], ["O", 0.1289, 0.2711, 0.7598], ["O", 0.7462, 0.3691, 0.062], ["O", 0.1502, 0.061, 0.2004], ["La", 0.8635, 0.6965, 0.7079], ["O", 0.4274, 0.9846, 0.9279], ["O", 0.9443, 0.2888, 0.4164], ["O", 0.7384, 0.0648, 0.6415], ["La", 0.3165, 0.6308, 0.9138], ["La", 0.3101, 0.1473, 0.64], ["La", 0.63, 0.762, 0.9194], ["La", 0.8742, 0.1141, 0.4867], ["O", 0.0083, 0.7902, 0.8153], ["O", 0.6287, 0.8686, 0.5528], ["La", 0.0093, 0.7874, 0.0078], ["O", 0.7374, 0.8859, 0.7693], ["O", 0.8858, 0.2487, 0.2027], ["O", 0.6463, 0.4401, 0.6963], ["O", 0.2487, 0.8356, 0.9955], ["O", 0.8974, 0.5099, 0.7484], ["La", 0.8782, 0.432, 0.5601], ["La", 0.4213, 0.7682, 0.6093], ["Si", 0.2786, 0.9428, 0.4568], ["O", 0.8205, 0.7331, 0.2559], ["O", 0.0606, 0.7285, 0.5769], ["O", 0.1622, 0.9105, 0.3852], ["O", 0.385, 0.8601, 0.4195], ["O", 0.6378, 0.1999, 0.8689], ["La", 0.6067, 0.2313, 0.6552], ["Si", 0.0287, 0.1873, 0.7068], ["La", 0.6775, 0.2967, 0.3034], ["Si", 0.0875, 0.9589, 0.2694], ["O", 0.103, 0.318, 0.2543], ["O", 0.2164, 0.9993, 0.8383], ["O", 0.3209, 0.206, 0.0519], ["O", 0.9291, 0.4635, 0.2653], ["O", 0.2737, 0.6359, 0.5669], ["O", 0.7184, 0.2906, 0.4915], ["O", 0.6234, 0.8618, 0.2703], ["O", 0.8271, 0.6311, 0.5075], ["O", 0.4583, 0.5597, 0.7609], ["La", 0.5094, 0.1181, 0.0433], ["La", 0.4792, 0.5411, 0.167], ["La", 0.2866, 0.4385, 0.6531], ["Si", 0.579, 0.5623, 0.6825], ["O", 0.3586, 0.8078, 0.8021], ["O", 0.6569, 0.6633, 0.7416], ["O", 0.2887, 0.2997, 0.5039], ["O", 0.9944, 0.0863, 0.8035], ["O", 0.9439, 0.9908, 0.0271], ["O", 0.3147, 0.0722, 0.4268], ["La", 0.1068, 0.12, 0.9942], ["La", 0.1294, 0.5166, 0.1959], ["O", 0.5063, 0.2031, 0.269], ["La", 0.0293, 0.4376, 0.8769], ["O", 0.8088, 0.7391, 0.9886], ["Si", 0.7325, 0.9234, 0.6314], ["Si", 0.1402, 0.623, 0.5212], ["O", 0.3211, 0.395, 0.188], ["O", 0.1922, 0.532, 0.8146], ["O", 0.1703, 0.3713, 0.0187], ["O", 0.5415, 0.6016, 0.5537]]}, "structure_after_r2scan": {"lattice_angstrom": [[11.386, -0.056, 0.076], [-0.056, 11.932, -0.074], [0.076, -0.074, 11.292]], "sites_fractional": [["La", 0.6466, 0.6735, 0.3958], ["La", 0.304, 0.7857, 0.2284], ["La", 0.8071, 0.5663, 0.123], ["Si", 0.2986, 0.9023, 0.9045], ["Si", 0.9755, 0.3205, 0.2745], ["O", 0.2691, 0.9368, 0.6081], ["O", 0.6334, 0.9363, 0.0456], ["La", 0.779, 0.0606, 0.8746], ["O", 0.0164, 0.5729, 0.0414], ["O", 0.8601, 0.8795, 0.5777], ["O", 0.4957, 0.7622, 0.0934], ["O", 0.2892, 0.6225, 0.1214], ["O", 0.9226, 0.2583, 0.6665], ["La", 0.5292, 0.0272, 0.3916], ["O", 0.1417, 0.6647, 0.3606], ["O", 0.0739, 0.8439, 0.2091], ["O", 0.429, 0.3123, 0.7063], ["O", 0.9241, 0.2384, 0.975], ["Si", 0.5481, 0.8781, 0.148], ["O", 0.4957, 0.1139, 0.5723], ["Si", 0.3141, 0.3439, 0.0667], ["O", 0.4593, 0.6703, 0.3163], ["La", 0.947, 0.765, 0.3979], ["O", 0.7263, 0.1483, 0.0783], ["La", 0.2581, 0.2289, 0.3133], ["O", 0.0815, 0.1082, 0.602], ["La", 0.0742, 0.9132, 0.6865], ["La", 0.6046, 0.4, 0.9012], ["O", 0.4418, 0.9618, 0.1871], ["O", 0.6496, 0.5053, 0.2786], ["O", 0.4516, 0.3536, 0.0234], ["O", 0.6224, 0.5663, 0.0134], ["O", 0.1148, 0.5068, 0.5206], ["O", 0.7208, 0.0958, 0.3471], ["O", 0.9488, 0.9834, 0.3367], ["Si", 0.8211, 0.2517, 0.0721], ["La", 0.7939, 0.984, 0.1926], ["O", 0.1241, 0.2401, 0.7944], ["O", 0.7514, 0.3683, 0.066], ["O", 0.1398, 0.0645, 0.2134], ["La", 0.8698, 0.6841, 0.7096], ["O", 0.3981, 0.9939, 0.9375], ["O", 0.997, 0.2719, 0.4044], ["O", 0.7391, 0.0597, 0.6374], ["La", 0.2952, 0.6276, 0.909], ["La", 0.3102, 0.1664, 0.6392], ["La", 0.63, 0.7506, 0.9208], ["La", 0.8768, 0.1269, 0.4843], ["O", 0.0166, 0.7808, 0.814], ["O", 0.6227, 0.871, 0.551], ["La", 0.0039, 0.7898, 0.0095], ["O", 0.7239, 0.8876, 0.7722], ["O", 0.8729, 0.2426, 0.2096], ["O", 0.6515, 0.4506, 0.7008], ["O", 0.2425, 0.8205, 0.0075], ["O", 0.9242, 0.5054, 0.7338], ["La", 0.9092, 0.4343, 0.5369], ["La", 0.4268, 0.7824, 0.6118], ["Si", 0.2732, 0.9521, 0.4666], ["O", 0.8164, 0.7141, 0.259], ["O", 0.0589, 0.7253, 0.57], ["O", 0.1502, 0.9197, 0.4022], ["O", 0.3774, 0.8695, 0.4228], ["O", 0.641, 0.2043, 0.8574], ["La", 0.6174, 0.2413, 0.6496], ["Si", 0.0239, 0.1771, 0.7146], ["La", 0.6648, 0.299, 0.2984], ["Si", 0.0797, 0.9623, 0.2806], ["O", 0.0935, 0.3138, 0.1956], ["O", 0.1858, 0.9749, 0.8581], ["O", 0.2863, 0.2096, 0.0678], ["O", 0.9305, 0.4492, 0.2818], ["O", 0.2806, 0.6594, 0.5568], ["O", 0.7462, 0.2986, 0.4803], ["O", 0.6284, 0.869, 0.2662], ["O", 0.8318, 0.6229, 0.5066], ["O", 0.4671, 0.5629, 0.7918], ["La", 0.4869, 0.1251, 0.0522], ["La", 0.4783, 0.5447, 0.1718], ["La", 0.3183, 0.4613, 0.618], ["Si", 0.5759, 0.5641, 0.6916], ["O", 0.3553, 0.8085, 0.8092], ["O", 0.654, 0.6738, 0.7258], ["O", 0.2825, 0.3039, 0.5001], ["O", 0.9705, 0.0741, 0.7962], ["O", 0.931, 0.9856, 0.0312], ["O", 0.3085, 0.0769, 0.4306], ["La", 0.0951, 0.113, 0.9943], ["La", 0.1344, 0.5157, 0.1955], ["O", 0.4946, 0.1954, 0.2628], ["La", 0.0464, 0.4265, 0.8667], ["O", 0.814, 0.7191, 0.9739], ["Si", 0.7308, 0.9215, 0.6312], ["Si", 0.1502, 0.6376, 0.5043], ["O", 0.3192, 0.396, 0.204], ["O", 0.1985, 0.5217, 0.7804], ["O", 0.2234, 0.4215, 0.9981], ["O", 0.5162, 0.5865, 0.5646]]}, "run_times": ["r²SCAN and HSE06 on the channel in our DFT code, 2 runs (3 to 12 atoms): 10 to 58 s each on 16 vCPUs (AMD EPYC).", "melt, quench and vibrations of the glass with PET-MAD, 6 runs (98 atoms): 1,743 to 2,119 s each on 4 vCPUs (AMD EPYC).", "r²SCAN relaxation of the glass in our DFT code, 6 runs (98 atoms): 202 to 848 s each on 16 vCPUs (AMD EPYC, Intel Xeon).", "levels of the glass in our DFT code, once with HSE06 and twice with dielectric-dependent PBE0, 6 runs (98 atoms): 207 to 514 s each on 16 vCPUs (AMD EPYC).", "melt and quench of the film with PET-MAD, 16 runs (126 atoms): 1,905 to 2,427 s each on 4 vCPUs (AMD EPYC).", "relaxation of the sheet on the film with PET-MAD and D3, 16 runs (162 atoms): 372 to 684 s each on 4 vCPUs (AMD EPYC).", "r²SCAN+rVV10 relaxation of the stack in our DFT code, 15 runs (162 atoms): 91 to 214 s each on 16 vCPUs (AMD EPYC, Intel Xeon).", "r²SCAN+rVV10 relaxation of the stack in our DFT code, with no result as it stopped with an error, 2 runs: 268 to 333 s each on 16 vCPUs (AMD EPYC)."]}